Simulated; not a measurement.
{"formula": "Sr2NiRh4As3", "space_group": "P-4m2", "property": "magnetic ground state among collinear orders", "method": {"name": "r²SCAN", "program": "dft", "known_error": "On metals of V to Ni other than oxides and halides in our tests, it told rightly whether a magnet has a net moment or is an antiferromagnet in 82 of 96, made strong magnets' net moments 14% too large on average, and gave moments to 13 of 22 that have no magnetic order. Its competing phases and elements may have used any of our builds. Put on one zero, their energies agreed within 0.13 meV per atom in nine of ten, but about one magnetic run in fifty ended in another state."}, "notes": ["The moments are spins alone, and a site's is that within a sphere whose radius is about 0.4 of its atom's shortest bond.", "A label such as Rh1 counts that element's sites, in the structure's order.", "The polarisation is averaged over about 0.1 eV.", "Moments that are too large can reverse the polarisation's sign, as they do in iron.", "In our tests r²SCAN made most magnetic metals' net moments too large, a few by over half. A weak moment can be several times too large, and even a large one may not be real."], "caution": "Some of these results are doubtful; see the notes after them.", "structure": {"cell": {"a": 4.246, "c": 10.057}, "sites": [["Sr", "2g", 0, 0.5, 0.2424], ["Ni", "1a", 0, 0, 0], ["Rh", "1c", 0.5, 0.5, 0.5], ["Rh", "1d", 0, 0, 0.5], ["Rh", "2g", 0, 0.5, 0.8789], ["As", "1b", 0.5, 0.5, 0], ["As", "2g", 0, 0.5, 0.6352]], "relaxed_in": "r²SCAN", "starting_structure": "a calculated one from the Alexandria database"}, "values": {"magnetic_order": "ferromagnetic", "kind_of_order_is_decided_in_this_method": false, "net_moment_μB_per_formula_unit": 0.99, "magnetisation_T": 0.064, "site_moments_μB": {"Ni": 0.73, "Rh1": -0.04, "Rh2": -0.05, "Rh3": 0.19}, "spin_polarisation_at_fermi_level_percent": 8, "list_of_orders": [{"order": "parallel spins", "energy_meV_per_magnetic_atom": 0}, {"order": "spins opposed in none of the Ni–Ni pairs at 4.25 Å and all at 10.06 Å", "energy_meV_per_magnetic_atom": 3.6}, {"order": "spins opposed in 1/4 of the Ni–Ni pairs at 4.25 Å and none at 10.06 Å", "energy_meV_per_magnetic_atom": 26}, {"order": "spins opposed in half of the Ni–Ni pairs at 4.25 Å and all at 10.06 Å (0.5 μB on Ni)", "energy_meV_per_magnetic_atom": 33}]}, "ground_state": {"method": "r²SCAN", "program": "dft", "energy_above_hull_meV_per_atom": 41}, "notes_on_the_results": {"notes": ["By their coarse meshes of k-points, the list's energies can be several meV off.", "The magnetic order is undecided, since the lowest states are too close to rank with confidence. One of them has opposed spins and no net moment, and the values are for another.", "This is the lowest state found from eight collinear starts. The list's distances and energies, per Ni, are from rougher runs with fewer k-points, on the structure relaxed from parallel spins. With the full k-points, and relaxed only where that promised a gain, the best other state lies 3.1 meV per Ni higher. The list leaves out further states, from +41 up."]}}